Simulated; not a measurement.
{"what": "The passage of one C atom through graphene with a six-atom hole (one ring).", "series": ["Non-metal atoms through graphene with a six-atom hole (one ring) (the atom changes)", "C atoms through openings in graphene (the opening changes)", "C atoms through sheets with a six-atom hole (one ring) (the sheet changes)"], "method": "Plane-wave PAW DFT in VASP 6.6.1, with Gaussian smearing of 0.05 eV, and a correction of the energy for the cell's dipole. Structures, and every value that names no other method, are from r²SCAN+rVV10 on a shifted 2×2 k-mesh, at its own lattice constant. Structures, paths and vibrations are on quicker settings (450 eV, coarser grids and softer datasets), and the values under energies are single points at 500 eV. At each minimum and top the next lower total moment was tried too. So was the next higher, if the free guest and the empty sheet have that much, if moments were opposed, or if the gap for turning a spin was under 1.2 eV. Where a low-lying state had two or more unpaired electrons on separate atoms, one start with those opposed was tried as well. The values of HSE06+D3(BJ), rev-vdW-DF2, RPBE+D3(0) are single points at those structures, from r²SCAN+rVV10's lowest spin state and any of another total within 0.4 eV, and not their own minima or saddles. D3 is added by the library dftd3, with no three-body term. Each value under energies includes the change that r²SCAN+rVV10 gave on a shifted 4×4 k-mesh. The periodic cell is neutral, with one guest, and the sheet free-standing, with no substrate or field. Spin is collinear, with no spin–orbit coupling. Energies are static, with no zero-point or thermal terms, except where they say so.", "search": "The learned potential PET-MAD-S 1.6 proposed the structures: it dropped the atom on up to ten spots of each face (or of one, where they're alike) and put it at 16 random places in the sheet, all within 3.4 Å of the defect's middle. The minima and tops given here were then relaxed in r²SCAN+rVV10, with every atom free and the cell fixed, by our own optimiser. A hop's images were roughly relaxed across it, each with a spring to its proposed place, and its saddle was then converged with no spring. A saddle's order was tested only in the guest's own vibrations. The atom was also dropped into the widest channel in r²SCAN+rVV10 itself, and straight over the potential's best landing if that lay within the sheet and no other drop had reached it. The path is the lowest over all those hops, which may be joined through copies by symmetry. Hops that looked far lower than the highest weren't climbed. No path was tried on which the atom stays behind in place of one of the sheet's, or carries one away, so a lower route may exist.", "lab_check": "This kind missed its only measured barrier: r²SCAN+rVV10 gives 4.2 eV for H through flat graphene, four times the 1.0 eV that one lab infers for it (Sun et al., arXiv:1912.09220), perhaps of another process. H's binding to graphene is within 3% of a value inferred from its lifetime on graphite, and Si's bond in graphene's vacancy within 4% of its imaged length. Six of seven observed sites or moments are right. The exception is H on h-BN, which is seen on B in a thin film, and here rests unbonded. Nothing is checked for the chalcogenides, or for a barrier at a defect.", "known_errors": "The search can miss a lower path or minimum. Two random cases that were searched again, harder and from another seed, gave the same within 1 meV, which is too few to say how often. The cell's size is still untested for atoms. The other functionals are at the main one's lattice constant, so part of their spread is strain. In graphene and h-BN, RPBE gains about 0.8 eV for each Å by which the sheet's bonds lengthen in all, which can be most of a low barrier, and rev-vdW-DF2 a third of that. ", "definitions": "A minimum counts if the guest has pulled none of the sheet's atoms from its place and lies within 4.2 Å of the defect's axis, or else only where no other was found. A landing is the lowest such one that an atom dropped from that side relaxed into, which can lie within the sheet, or any lower one on the paths at over 0.5 Å from the middle on that side, if the way from there has the same top. A barrier is the path's top over that landing, so it leaves out the energy to get away again afterwards. The binding energy is the free atom's and the empty sheet's, less that of the deepest minimum that counts, which needn't lie on the path. A height is over the sheet's middle plane, as that lies about the atom. ", "empty_sheet": {"cell": "C66", "lattice_constant_A": 2.456, "faces_are_alike": true, "widest_straight_channel_radius_to_the_nuclei_A": 2.92, "buckling_A": 0.0, "cell_moment_muB": 0, "largest_opposed_moments_in_the_atoms'_spheres_muB": {"r²SCAN+rVV10": [0.58, -0.58], "HSE06+D3(BJ)": [0.58, -0.58], "rev-vdW-DF2": [0.51, -0.51], "RPBE+D3(0)": [0.52, -0.52]}, "about": "It was relaxed from the lowest form that an earlier search, in our DFT code, had found from starts near the plain cut. One whose atoms have hopped to other sites could be lower.", "largest_move_as_the_opening_relaxed_A": 0.09}, "free_atom_moment_muB": {"r²SCAN+rVV10": 2.0, "HSE06+D3(BJ)": 2.0, "rev-vdW-DF2": 2.0, "RPBE+D3(0)": 2.0}, "outcome": "From above the atom relaxes as far as it does from below, so no barrier was found on the way in. What holds it back is the depth of its minimum. In r²SCAN+rVV10 the opening holds the atom 6.9 eV more tightly than the perfect sheet's face does, so getting away costs more than passing. The guest is one of the sheet's own elements, so it can fill an empty site, or change places with one of the sheet's atoms. Only its own passage was searched, and such an exchange may be far easier, so no rate is given.", "energies": {"barrier_from_above_eV": {"r²SCAN+rVV10": 0.0}, "binding_energy_eV": {"r²SCAN+rVV10": 7.95, "HSE06+D3(BJ)": 8.1, "rev-vdW-DF2": 8.31, "RPBE+D3(0)": 8.05}, "deepest_minimum_over_an_adatom_on_the_perfect_sheet_eV": {"r²SCAN+rVV10": -6.95, "HSE06+D3(BJ)": -7.13, "rev-vdW-DF2": -6.97, "RPBE+D3(0)": -6.91}}, "agreement": {"binding_energy": "The 4 functionals span 0.36 eV (5% of r²SCAN+rVV10's value), and agree on the sign."}, "landing_from_above": {"height_A": 0.0, "nearest_neighbours_A": {"C": [1.46, 1.47]}, "moment_in_the_guest's_paw_sphere_muB": 0.74, "guest_bader_charge_e": -0.03, "largest_move_of_a_sheet_atom_A": 0.25, "cell_moment_muB": {"r²SCAN+rVV10": 2.0, "HSE06+D3(BJ)": 2.0, "rev-vdW-DF2": 1.96, "RPBE+D3(0)": 1.99}, "largest_opposed_moments_in_the_atoms'_spheres_muB": {"r²SCAN+rVV10": [0.8, -0.57], "HSE06+D3(BJ)": [0.8, -0.57], "rev-vdW-DF2": [0.72, -0.5], "RPBE+D3(0)": [0.73, -0.51]}}, "held_in_the_widest_channel": {"about": "In r²SCAN+rVV10 on the quicker settings, with the atom held at the height at which that is narrowest, and all else roughly relaxed on a spring. It needn't be a minimum or a saddle.", "over_the_free_atom_eV": -1.62}, "structures": {"about": "Cartesian positions in Å, from r²SCAN+rVV10, of the guest and then of 24 of the sheet's atoms about its way.", "cell": [[14.737, 0.0, 0.0], [-7.368, 12.762, 0.0], [0.0, 0.0, 14.0]], "empty": ["C -1.22 3.55 0.00", "C 0.00 2.92 0.00", "C 2.46 -2.83 0.00", "C 2.53 -1.46 0.00", "C 2.53 1.46 0.00", "C 3.68 0.71 0.00", "C 1.22 3.55 0.00", "C 2.46 2.83 0.00", "C 3.68 -0.71 0.00", "C -4.91 -2.84 0.00", "C -3.69 -3.55 0.00", "C -4.92 -1.42 0.00", "C -4.92 1.42 0.00", "C -3.68 0.71 0.00", "C -4.91 2.84 0.00", "C -2.46 -2.83 0.00", "C -1.22 -3.55 0.00", "C -3.68 -0.71 0.00", "C -2.53 -1.46 0.00", "C -2.53 1.46 0.00", "C -3.69 3.55 0.00", "C -2.46 2.83 0.00", "C 0.00 -2.92 0.00", "C 1.22 -3.55 0.00"], "landing_from_above": ["C -1.69 0.01 -0.01", "C -1.21 3.46 -0.02", "C 0.05 2.90 -0.01", "C 2.48 -2.86 0.01", "C 2.52 -1.49 0.01", "C 2.52 1.48 0.01", "C 3.66 0.72 0.02", "C 1.25 3.56 0.00", "C 2.48 2.86 0.01", "C 3.66 -0.72 0.02", "C -4.92 -2.82 0.00", "C -3.65 -3.45 0.00", "C -4.98 -1.42 0.00", "C -4.99 1.42 -0.01", "C -3.81 0.71 -0.01", "C -4.93 2.83 -0.01", "C -2.42 -2.68 0.00", "C -1.21 -3.46 0.00", "C -3.80 -0.70 -0.01", "C -2.48 -1.22 -0.01", "C -2.50 1.24 -0.02", "C -3.66 3.46 -0.02", "C -2.43 2.68 -0.02", "C 0.05 -2.91 0.00", "C 1.25 -3.57 0.00"]}, "run_times": ["r²SCAN+rVV10 relaxations of the perfect sheet's unit in VASP, at eight lattice constants (2 atoms): 292 s on 8 vCPUs (AMD EPYC).", "r²SCAN+rVV10 relaxation in VASP, with any trials of other spin states, 6 runs (66 to 67 atoms): 2,184 to 22,248 s each on 16 vCPUs (AMD EPYC).", "a search for resting places and paths, by the learned potential PET-MAD-S 1.6 (67 atoms): 137 s on 8 vCPUs (AMD EPYC).", "r²SCAN+rVV10 relaxation of one image across its path, in VASP (67 atoms): 4,492 s on 16 vCPUs (AMD EPYC).", "single points in VASP, with any trials of other spin states, by r²SCAN+rVV10, rev-vdW-DF2, RPBE+D3(0), 2 runs (66 to 67 atoms): 6,444 to 10,784 s each on 16 vCPUs (AMD EPYC).", "single points in VASP, with any trials of other spin states, by r²SCAN+rVV10, HSE06+D3(BJ), 2 runs (66 to 67 atoms): 2,584 to 5,806 s each on 32 vCPUs (AMD EPYC, Intel Xeon).", "single points in VASP, with any trials of other spin states, by r²SCAN+rVV10, rev-vdW-DF2, RPBE+D3(0) (1 atoms): 473 s on 8 vCPUs (AMD EPYC).", "single points in VASP, with any trials of other spin states, by r²SCAN+rVV10, HSE06+D3(BJ) (1 atoms): 333 s on 8 vCPUs (AMD EPYC).", "single points in VASP, with any trials of other spin states, by r²SCAN+rVV10 (1 atoms): 150 s on 8 vCPUs (AMD EPYC)."]}